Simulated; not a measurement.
{"formula": "KTlCr2O8", "space_group": "P-3", "property": "band gap", "method": {"name": "HSE06, without phonons or spin–orbit coupling, but for the values that name the coupling", "program": "dft", "known_error": "We have no test on chromates, and in our tests on 35 oxides of other early transition metals with wide gaps, HSE06 lay 1.0 eV above the measured edge of absorption on average."}, "notes": ["The chromate ion also absorbs light below this gap, by an excitation within the ion, so the gap is no edge of absorption.", "HSE06's band edges were sought on its k-mesh, at points where the ground state's bands lie at or near their edges, and where its own levels pointed to a narrower gap. So a place that symmetry doesn't fix is usually taken from those bands, and is only rough.", "The change that spin–orbit coupling makes to the gap is from HSE06 made self-consistent with it.", "Coordinates of k are in the reciprocal axes of the conventional cell."], "values": {"band_gap_eV": 3.45, "gap_type": "indirect", "valence_top_at": "A", "conduction_bottom_at": "near k = (0.67, −0.33, 0.3)", "least_direct_gap_eV": 3.57, "least_direct_gap_at": "near k = (0.64, −0.29, 0.35)", "band_gap_with_spin_orbit_eV": 3.45, "least_direct_gap_with_spin_orbit_eV": 3.56}, "structure": {"cell": {"a": 5.272, "c": 7.772}, "sites": [["K", "1a", 0, 0, 0], ["Tl", "1b", 0, 0, 0.5], ["Cr", "2d", "1/3", "2/3", 0.2522], ["O", "2d", "1/3", "2/3", 0.047], ["O", "6g", 0.0567, 0.3504, 0.3192]], "relaxed_in": "r²SCAN", "starting_structure": "a calculated one from the Alexandria database"}, "ground_state": {"method": "r²SCAN", "program": "dft", "energy_above_hull_meV_per_atom": 10, "band_gap_eV": 2.42, "band_gap_with_spin_orbit_eV": 2.42, "magnetic_order": "none"}, "run_times": {"this_property": ["HSE06 single point with band energies, 2 runs (12 atoms): 10 s (24 k-points, bands at 2 k-points) and 23 s (48 k-points, bands at 4 k-points) on 16 vCPUs (Intel Xeon).", "HSE06+SOC single point with band energies (12 atoms, 24 k-points, bands at 2 k-points): 2.8 min on 16 vCPUs (Intel Xeon).", "Together these used 54 vCPU-minutes."]}}